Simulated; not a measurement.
{"material": "amorphous SiO₂/largely crystalline HfO₂ with an oxide layer of 75% Sc and 25% Ga", "family": "dipole layers between amorphous silica and largely crystalline hafnia", "design": {"dopant": "Ga", "codopant": "Sc", "share": 75}, "added_cations_1e14_per_cm2": {"Ga": 1.81, "Sc": 5.44}, "method": "Learned potentials made this structure. NEP89 quenched the two films, and PET-MAD relaxed them, and then, with every mass set to 25 u, melted the middle of the stack at 5000 K, held it at 3200 K for 4.5 ps, cooled it to 1400 K in 9 ps and then to 100 K, and relaxed it. r²SCAN at 500 eV (PAW, Γ point, dipole correction) then relaxed it for up to 12 steps, towards 0.12 eV/Å. Atoms tagged 0 stayed where the potentials put them, and those tagged 2 moved as one body. The undoped stacks' and crystalline oxides' values were calculated beforehand in the DFT code, with the same PAW files. A threshold shift is the vacuum step of a blank, which is the same stack with a layer of HfO₂, less this stack's.", "check_against_measurements": "This method missed its check: for six elements, differences between mean shifts were 0.32 V off, where 0.25 was allowed and predicting no change gives 0.44. That supports a large change's direction, and not its size. The other quantities are unchecked. No measured shift was compared for Ga. Measured with Sc alone, in other stacks: −0.05 V for a whole film of its oxide, with fixed charge taken out (Adachi et al., ECS Transactions 11(4), 157, 2007).", "limits": "There is no silicon channel, gate metal or fixed charge, and the layer was put at the interface by hand. The potentials have no explicit long-range electrostatics. PET-MAD's energies favour large dipoles more than r²SCAN's do, so it probably exaggerates differences between layers. The slab's free faces can set its gap. The melt's height is fixed by an assumed volume for each oxide, which the added thickness mostly repeats.", "note": "This is one small glass. Its step scatters from glass to glass by 0.6 to 1.2 V, depending on the layer, so only the mean of many is a prediction. A state's shares are as the DFT code divides it among the atoms, and another division would give other shares.", "zero_of_the_shifts": "The blank only adds HfO₂ to HfO₂, which should shift nothing, yet its vacuum step lies 0.26 ± 0.05 V from that of the stack with no layer, for an unknown cause. So the zero of these shifts is unsure by about that much, and those from the blank were mostly more negative than the measured ones. This layer's mean shift is negative from the blank and positive from the stack with no layer, so the calculation doesn't show which way it moves a threshold.", "threshold_shift_of_all_cells_V": {"mean": -0.206, "standard_error": 0.065, "cells": 125, "mean_from_the_stack_with_no_layer": 0.062}, "r2SCAN": {"vacuum_step_hafnia_less_silica_eV": -0.753, "slab_gap_eV": 4.511, "highest_filled_state_shares": {"O": 0.94, "Si": 0.0, "Hf": 0.03, "Sc": 0.02, "Ga": 0.01}, "lowest_empty_state_shares": {"O": 0.39, "Si": 0.0, "Hf": 0.57, "Sc": 0.03, "Ga": 0.0}, "threshold_shift_V": -0.949, "largest_force_left_eV_per_angstrom": 0.049, "dopants": {"Ga": {"effective_coordination_number": 3.76, "oxygen_bond_angstrom": 1.842, "share_of_its_oxygens_on_Si": 0.38, "share_of_its_oxygens_on_Hf": 0.25}, "Sc": {"effective_coordination_number": 4.43, "oxygen_bond_angstrom": 2.043, "share_of_its_oxygens_on_Si": 0.35, "share_of_its_oxygens_on_Hf": 0.58}}, "Si_O_Si_bridges": 43, "oxygens_on_one_Si": 10, "O_O_bonds": 0}, "structure_from_the_learned_potentials": {"cell_angstrom": [10.5, 10.5, 29.0], "elements": "O O O O O Si Si Si Si O Si Si O O O O O O O O Si Si O O Si Si O O O O Si O O Si Si O O Si O O Si Si Si Si O Si O O O O O O Si Si O O O Si O O O O O Si O O O O O Si O O Hf O Hf Hf Hf Hf O O O O O O O O O O O Hf O O O O O O O O O O O O O O Hf Hf Hf O O O O O Hf Hf Hf O O O O O Hf Hf Hf Hf Hf Hf O Hf O Hf Hf O O O O O Hf Hf O O Hf O O O Sc O Sc Ga Sc O Sc O O Ga O O O Sc Sc O O O O O", "tags": "01101001111001001110010101100011110000111111101110000111000000000011100122111121112121122122212112121221121221212121121212212222112211112122211211111111111111111111", "positions_angstrom": [[1.5, 6.109, 8.804], [7.989, 1.897, 11.899], [2.552, 7.734, 12.142], [9.453, 1.032, 5.477], [0.076, 7.762, 12.522], [4.208, 8.184, 6.482], [9.647, 2.476, 6.272], [9.103, 5.586, 11.369], [1.19, 8.477, 11.61], [3.914, 9.346, 10.768], [7.085, 4.234, 9.762], [3.072, 6.487, 8.671], [7.533, 4.379, 8.174], [9.861, 5.157, 12.685], [8.498, 3.562, 5.859], [2.8, 2.696, 7.796], [2.287, 1.465, 10.162], [0.05, 1.764, 11.574], [5.266, 7.398, 12.038], [9.347, 2.106, 7.835], [7.524, 4.675, 6.587], [9.31, 1.363, 15.725], [7.769, 8.031, 7.916], [2.62, 0.061, 15.066], [6.704, 9.218, 7.946], [0.27, 7.07, 9.141], [7.898, 6.714, 11.849], [3.265, 4.152, 5.712], [8.193, 6.123, 6.203], [9.105, 8.671, 5.676], [1.531, 1.13, 11.579], [5.82, 2.709, 12.898], [9.087, 0.443, 9.956], [6.421, 2.041, 11.565], [9.963, 10.041, 5.989], [0.976, 9.902, 5.469], [5.645, 8.907, 6.761], [2.952, 1.328, 8.661], [5.76, 0.599, 11.243], [1.374, 10.045, 11.799], [6.326, 6.166, 11.941], [3.897, 7.807, 11.258], [9.182, 0.904, 11.509], [1.85, 1.462, 14.557], [9.769, 6.327, 10.124], [2.338, 2.895, 6.24], [9.069, 10.103, 12.412], [3.725, 6.701, 10.114], [6.136, 5.366, 10.536], [3.351, 7.867, 7.836], [0.69, 3.065, 6.108], [9.98, 10.101, 7.611], [4.397, 5.188, 6.35], [5.038, 10.274, 10.074], [5.986, 9.162, 9.388], [6.238, 5.532, 13.471], [5.934, 4.643, 6.147], [2.359, 10.478, 6.084], [3.961, 5.355, 7.919], [3.424, 9.337, 5.662], [2.252, 0.192, 7.716], [2.692, 1.472, 5.49], [4.458, 0.77, 8.925], [8.807, 7.499, 6.809], [10.143, 7.243, 7.672], [4.354, 6.725, 5.735], [0.875, 8.305, 10.006], [8.416, 4.303, 10.679], [6.328, 2.852, 10.124], [9.003, 0.622, 8.392], [7.481, 0.161, 7.963], [2.705, 2.61, 15.321], [4.022, 5.044, 23.102], [5.172, 3.293, 23.527], [8.437, 8.574, 19.431], [5.68, 3.309, 18.086], [0.435, 6.703, 18.028], [3.329, 8.889, 16.104], [10.422, 3.303, 23.531], [1.509, 5.502, 14.606], [6.941, 6.829, 19.799], [1.977, 7.216, 16.698], [2.73, 3.301, 23.478], [1.808, 4.838, 17.758], [5.493, 5.045, 21.713], [9.445, 3.208, 19.577], [4.184, 3.329, 19.535], [5.492, 8.546, 21.71], [10.419, 10.302, 23.526], [5.67, 10.294, 18.128], [7.977, 10.3, 23.476], [8.019, 8.55, 21.519], [5.493, 1.548, 21.708], [0.285, 1.44, 14.962], [2.728, 10.298, 23.473], [9.44, 10.381, 19.449], [1.636, 3.348, 19.878], [2.772, 1.553, 21.518], [9.652, 1.748, 17.352], [2.77, 8.552, 21.514], [4.183, 6.766, 19.644], [5.169, 10.297, 23.523], [5.167, 6.795, 23.525], [4.517, 8.393, 17.82], [5.779, 6.701, 18.114], [1.358, 10.303, 22.0], [3.006, 1.53, 19.41], [8.021, 5.049, 21.521], [10.418, 6.799, 23.527], [4.23, 10.299, 19.589], [7.976, 6.803, 23.476], [9.455, 6.786, 19.609], [6.611, 3.297, 22.001], [8.21, 1.528, 19.401], [1.361, 3.303, 22.002], [1.644, 10.299, 19.913], [6.966, 4.914, 18.02], [8.022, 1.552, 21.52], [6.924, 10.309, 19.892], [7.979, 3.3, 23.478], [3.114, 5.059, 19.37], [4.02, 8.546, 23.099], [9.27, 8.55, 23.104], [8.368, 5.029, 19.42], [6.607, 6.796, 22.002], [9.274, 5.049, 23.105], [2.726, 6.802, 23.469], [4.025, 1.546, 23.102], [1.635, 6.882, 19.668], [0.429, 3.298, 18.203], [6.609, 10.298, 22.001], [0.242, 8.552, 21.714], [6.895, 3.224, 19.868], [6.862, 1.51, 17.91], [4.103, 7.213, 15.138], [9.784, 5.035, 17.808], [9.274, 1.552, 23.105], [3.09, 8.582, 19.409], [0.244, 1.555, 21.714], [2.771, 5.047, 21.516], [1.356, 6.801, 21.998], [4.433, 5.134, 17.652], [7.136, 8.752, 17.89], [0.242, 5.051, 21.712], [2.82, 5.588, 15.932], [4.345, 1.581, 17.772], [4.32, 1.562, 15.768], [0.147, 6.332, 13.865], [8.627, 8.386, 13.104], [9.43, 7.386, 14.793], [0.48, 10.397, 18.131], [1.603, 1.628, 17.981], [5.002, 10.156, 16.135], [5.886, 7.07, 14.676], [2.202, 9.417, 17.71], [8.319, 2.445, 15.064], [5.605, 3.135, 15.929], [8.219, 8.426, 16.055], [6.808, 3.503, 14.407], [8.84, 10.319, 15.785], [6.69, 6.816, 16.294], [2.198, 1.656, 12.958], [9.867, 8.427, 17.708], [7.017, 8.449, 14.246]]}, "structure_after_r2SCAN": {"cell_angstrom": [10.5, 10.5, 29.0], "elements": "O O O O O Si Si Si Si O Si Si O O O O O O O O Si Si O O Si Si O O O O Si O O Si Si O O Si O O Si Si Si Si O Si O O O O O O Si Si O O O Si O O O O O Si O O O O O Si O O Hf O Hf Hf Hf Hf O O O O O O O O O O O Hf O O O O O O O O O O O O O O Hf Hf Hf O O O O O Hf Hf Hf O O O O O Hf Hf Hf Hf Hf Hf O Hf O Hf Hf O O O O O Hf Hf O O Hf O O O Sc O Sc Ga Sc O Sc O O Ga O O O Sc Sc O O O O O", "tags": "01101001111001001110010101100011110000111111101110000111000000000011100122111121112121122122212112121221121221212121121212212222112211112122211211111111111111111111", "positions_angstrom": [[1.5, 6.109, 8.804], [7.941, 2.007, 11.828], [2.511, 7.858, 12.112], [9.453, 1.032, 5.477], [0.037, 7.822, 12.36], [4.208, 8.184, 6.482], [9.647, 2.476, 6.272], [9.029, 5.683, 11.343], [1.166, 8.592, 11.527], [3.854, 9.407, 10.69], [7.012, 4.292, 9.738], [3.072, 6.487, 8.671], [7.533, 4.379, 8.174], [9.607, 5.304, 12.764], [8.498, 3.562, 5.859], [2.8, 2.696, 7.796], [2.262, 1.53, 10.105], [0.021, 1.921, 11.467], [5.25, 7.546, 11.936], [9.347, 2.106, 7.835], [7.524, 4.675, 6.587], [9.389, 1.675, 15.546], [7.769, 8.031, 7.916], [2.724, 0.318, 14.829], [6.704, 9.218, 7.946], [0.284, 7.081, 9.13], [7.855, 6.903, 11.606], [3.265, 4.152, 5.712], [8.193, 6.123, 6.203], [9.105, 8.671, 5.676], [1.487, 1.25, 11.502], [5.774, 2.718, 12.929], [9.065, 0.46, 9.961], [6.356, 2.091, 11.562], [9.963, 10.041, 5.989], [0.976, 9.902, 5.469], [5.645, 8.907, 6.761], [2.952, 1.328, 8.661], [5.746, 0.625, 11.24], [1.32, 10.162, 11.734], [6.307, 6.329, 11.758], [3.838, 7.885, 11.214], [9.169, 1.042, 11.478], [1.942, 1.712, 14.404], [9.836, 6.279, 10.114], [2.338, 2.895, 6.24], [9.141, 10.306, 12.457], [3.675, 6.725, 10.127], [6.072, 5.499, 10.382], [3.351, 7.867, 7.836], [0.69, 3.065, 6.108], [9.98, 10.101, 7.611], [4.397, 5.188, 6.35], [5.042, 10.292, 10.066], [6.002, 9.173, 9.401], [6.294, 5.698, 13.278], [5.934, 4.643, 6.147], [2.359, 10.478, 6.084], [3.961, 5.355, 7.919], [3.424, 9.337, 5.662], [2.252, 0.192, 7.716], [2.692, 1.472, 5.49], [4.458, 0.77, 8.925], [8.807, 7.499, 6.809], [10.143, 7.243, 7.672], [4.354, 6.725, 5.735], [0.872, 8.369, 9.925], [8.301, 4.393, 10.707], [6.218, 2.94, 10.144], [9.003, 0.622, 8.392], [7.481, 0.161, 7.963], [2.831, 2.875, 15.09], [4.229, 5.421, 22.803], [5.379, 3.67, 23.228], [8.596, 8.942, 19.141], [5.826, 3.668, 17.798], [0.558, 7.078, 17.732], [3.451, 9.187, 15.841], [10.629, 3.68, 23.232], [1.507, 5.65, 14.415], [7.123, 7.195, 19.523], [2.045, 7.56, 16.335], [2.937, 3.678, 23.179], [1.939, 5.209, 17.472], [5.699, 5.421, 21.414], [9.62, 3.588, 19.304], [4.346, 3.692, 19.239], [5.698, 8.923, 21.411], [10.625, 10.679, 23.227], [5.816, 10.674, 17.824], [8.184, 10.677, 23.177], [8.226, 8.927, 21.22], [5.7, 1.924, 21.409], [0.391, 1.661, 14.846], [2.934, 10.675, 23.174], [9.61, 10.74, 19.197], [1.81, 3.729, 19.572], [2.978, 1.93, 21.219], [9.738, 2.085, 17.155], [2.976, 8.928, 21.215], [4.358, 7.124, 19.379], [5.376, 10.674, 23.224], [5.374, 7.172, 23.226], [4.637, 8.733, 17.525], [5.916, 7.061, 17.867], [1.564, 10.68, 21.701], [3.172, 1.897, 19.092], [8.227, 5.426, 21.222], [10.625, 7.176, 23.228], [4.394, 10.671, 19.278], [8.182, 7.18, 23.177], [9.628, 7.15, 19.324], [6.818, 3.674, 21.702], [8.382, 1.896, 19.094], [1.568, 3.68, 21.703], [1.831, 10.672, 19.617], [7.096, 5.289, 17.748], [8.229, 1.929, 21.221], [7.096, 10.686, 19.582], [8.186, 3.677, 23.179], [3.268, 5.427, 19.072], [4.227, 8.923, 22.8], [9.477, 8.926, 22.805], [8.527, 5.395, 19.123], [6.814, 7.173, 21.703], [9.48, 5.426, 22.806], [2.933, 7.178, 23.17], [4.232, 1.923, 22.803], [1.811, 7.257, 19.348], [0.579, 3.665, 17.926], [6.815, 10.675, 21.702], [0.448, 8.928, 21.415], [7.076, 3.587, 19.564], [7.004, 1.876, 17.616], [4.16, 7.491, 14.839], [9.919, 5.403, 17.506], [9.481, 1.929, 22.806], [3.252, 8.945, 19.124], [0.45, 1.932, 21.416], [2.978, 5.423, 21.217], [1.562, 7.177, 21.699], [4.554, 5.506, 17.362], [7.234, 9.072, 17.636], [0.448, 5.428, 21.413], [2.902, 5.902, 15.664], [4.487, 1.941, 17.443], [4.528, 1.896, 15.389], [0.094, 6.485, 13.802], [8.641, 8.531, 12.892], [9.434, 7.648, 14.649], [0.63, 10.739, 17.875], [1.729, 1.982, 17.699], [5.149, 10.494, 15.837], [5.932, 7.327, 14.422], [2.313, 9.709, 17.436], [8.492, 2.81, 14.857], [5.763, 3.502, 15.673], [8.238, 8.783, 15.816], [6.964, 3.775, 14.167], [8.8, 10.685, 15.591], [6.757, 7.166, 16.024], [2.212, 1.864, 12.792], [9.976, 8.803, 17.43], [7.024, 8.714, 13.952]]}, "run_times": ["melt and quench of 2 cells with the learned potential PET-MAD, 64 runs (164 atoms): 4,152 to 5,146 s each on 4 vCPUs (AMD EPYC).", "r²SCAN relaxation, 127 runs (164 atoms): 97 to 1,127 s each on 16 vCPUs (AMD EPYC, Intel Xeon).", "HSE06 single point, 4 runs (164 atoms): 407 to 981 s each on 16 vCPUs (AMD EPYC, Intel Xeon)."]}